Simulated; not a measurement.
{"formula": "BaCaMg2In4", "space_group": "R-3m", "property": "orbital make-up of the electronic states", "method": {"name": "r²SCAN, with Löwdin's projections of the states", "program": "our DFT code", "known_error": "In our tests on 61 crystals, our DFT code and VASP agreed within 0.05 eV on a centre and 1 point on a share nine times in ten, but another choice of orbitals often changes a share by 10 to 60% of itself, and typically moves a centre by 0.1 eV, or by 0.3 for an early metal's d and 0.7 for a metal's p."}, "notes": ["Our DFT code projects the states on free atoms' orbitals, made orthogonal by Löwdin's method, and our own script averages over energy, so counts and shares are approximate.", "A shell's centre is the mean energy of the middle 80% of its filled states, over all its element's atoms, and its marks are the means around their 10% and 90% points. Its count includes its share of the bonds, so a formally empty shell has one too.", "Energies are from the Fermi level, and states are counted down to −17 eV. A shell may have gaps between its marks, so its centre is a mean and needn't be a level. Weight in a distant band can pull a mark far out, and the centre too.", "Densities of states are of both spins, and are converged to about 5%, except beside narrow peaks and in dips. Those at the Fermi level are averaged over about 0.1 eV, so beside a steep edge they take in its tail.", "The rest of the states lies in shells that aren't named, such as most elements' outer s, or in no orbital, as between the atoms. Most metals' empty p shells aren't projected on, so their neighbours' counts and shares take in part of that weight.", "The empty d shells of Ba and Ca are projected on for the shares, and not for the counts.", "The d shells of Ba and Ca are wide enough to take in part of the neighbours' states, so their weight at the Fermi level can be too high.", "These states are calculated without spin–orbit coupling, which would split Ba 5p and In 5p."], "structure": {"cell": {"a": 4.993, "c": 32.792}, "sites": [["Ba", "3a", 0, 0, 0], ["Ca", "3b", 0, 0, 0.5], ["Mg", "6c", 0, 0, 0.2316], ["In", "6c", 0, 0, 0.1206], ["In", "6c", 0, 0, 0.4009]], "relaxed_in": "r²SCAN", "starting_structure": "a calculated one from the Alexandria database"}, "values": {"filled_shells": {"Ba 5p": {"electrons_per_atom": 6.0, "centre_eV": -14.19, "lower_mark_eV": -14.4, "upper_mark_eV": -14.1}, "In 5s": {"electrons_per_atom": 1.5, "centre_eV": -5.31, "lower_mark_eV": -7.5, "upper_mark_eV": -1.9}, "In 5p": {"electrons_per_atom": 2.7, "centre_eV": -2.09, "lower_mark_eV": -5.7, "upper_mark_eV": -0.5}}, "states_at_the_fermi_level_per_eV_per_atom": 0.28, "mean_states_per_eV_per_atom_in_ranges_from_the_fermi_level": {"−1.5 to 0 eV": 0.51, "−0.3 to 0 eV": 0.28, "0 to 0.3 eV": 0.33, "0 to 1.5 eV": 0.52}, "shares_at_the_fermi_level_percent": {"In 5p": 50, "Ba 5d": 19, "Ca 3d": 12, "In 5s": 8, "the rest": 11}, "states_at_the_fermi_level_per_eV_per_atom_of_its_element": {"Ba 5d": 0.44, "Ca 3d": 0.27, "In 5s": 0.047, "In 5p": 0.28}}, "ground_state": {"method": "r²SCAN", "program": "our DFT code", "energy_above_hull_meV_per_atom": 83, "magnetic_order": "none"}, "notes_on_the_results": {"notes": ["Within 1.5 eV of the Fermi level the density of states, per eV and atom and averaged over about 0.1 eV, is highest (0.78) at +0.85 eV. Within 1.5 eV of the Fermi level it is lowest (0.27) at −0.10 eV."]}, "run_times": {"this_property": ["Our DFT code, r²SCAN single point with density of states, 2 runs (8 atoms, 8×8×8 k-mesh, 15×15×15 k-mesh for the density of states): 31 to 33 s each on 16 vCPUs (AMD EPYC).", "Of these, the runs added for the analysis of the shells (methods run: r²SCAN) used 8.3 vCPU-minutes.", "Of these, the runs added for the analysis of the Fermi level (methods run: r²SCAN) used 8.8 vCPU-minutes.", "A calculation may also rest on runs that weren't added for it."]}}